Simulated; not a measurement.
{"formula": "Mn2CoRu", "space_group": "Imm2", "property": "electric field gradients and quadrupole couplings", "method": {"name": "r²SCAN", "program": "dft", "known_error": "In our tests on 74 crystals, none a known magnet or with a U, 83 quadrupole couplings lay typically 10% from the measured ones, but small ones can be far off, and in four salts with nearly degenerate d orbitals Fe's Mössbauer splittings were mostly 1.6 to 3 times too large."}, "notes": ["The gradients are for atoms at rest. Vzz is the tensor's principal value of largest size. A coupling is the size of eQVzz/h, for the isotope's tabulated quadrupole moment Q (Stone, IAEA, INDC(NDS)-0833, 2021). A site's number counts its element's sites in the structure's order.", "The gradients are those of the magnetic state, whose order, uneven filling of the orbitals or slight distortion can give a site a gradient or an asymmetry that the structure's symmetry forbids. Where it makes a site's atoms differ, the largest is given. An NQR line leaves out the hyperfine field of that order, which would split it.", "The remaining notes are on the crystal's structure and ground state.", "r²SCAN puts the magnetic metals Cr, Fe and Co too low in energy beside many of their compounds, so one that has been made can seem unstable, most of all where that element is among its competing phases.", "A non-collinear magnetic order, of which none was calculated, may be lower.", "r²SCAN can give a metal moments that are too large, or that the real one lacks, and can choose the wrong order.", "r²SCAN's large moments on Mn made several metals' volumes over 5% too large in our tests."], "caution": "Some of these results are doubtful; see the notes after them.", "values": {"sites": {"Mn1": {"Vzz_1e21_V_per_m2": -0.87, "asymmetry": 0.92, "isotope": "55Mn", "quadrupole_coupling_size_MHz": 6.95, "highest_NQR_line_MHz": 1.86}, "Mn2": {"Vzz_1e21_V_per_m2": -1.95, "asymmetry": 0.9, "isotope": "55Mn", "quadrupole_coupling_size_MHz": 15.6, "highest_NQR_line_MHz": 4.19}, "Co": {"Vzz_1e21_V_per_m2": -1.4, "asymmetry": 0.29, "Vzz_axis": "along b", "isotope": "59Co", "quadrupole_coupling_size_MHz": 14.2, "highest_NQR_line_MHz": 3.01}, "Ru": {"Vzz_1e21_V_per_m2": -2.3, "asymmetry": 0.58, "isotope": "101Ru", "quadrupole_coupling_size_MHz": 25.6, "highest_NQR_line_MHz": 7.26}}}, "structure": {"cell": {"a": 3.065, "b": 4.126, "c": 8.222}, "sites": [["Mn", "2a", 0, 0, 0], ["Mn", "2b", 0, 0.5, 0.2426], ["Co", "2a", 0, 0, 0.4987], ["Ru", "2b", 0, 0.5, 0.757]], "relaxed_in": "r²SCAN", "starting_structure": "a calculated one from the Alexandria database"}, "ground_state": {"method": "r²SCAN", "program": "dft", "energy_above_hull_meV_per_atom": 65, "magnetic_order": "antiferromagnetic"}, "notes_on_the_results": {"notes": ["By Löwdin's projections, Co's d orbitals hold 7.74 electrons, and dxy + dx²−y² − (dxz + dyz)/2 − dz² is −0.12, with z along the axis of Vzz. These counts move charge from anions to cations, so they compare only between sites with like neighbours, and to about 0.03 electron. A positive imbalance makes Vzz more positive, but uneven p orbitals, which aren't counted, often outweigh it.", "At Mn1, Mn2 and Ru, a coarser mesh of k-points may change the gradient by up to a quarter, or by 0.04 × 10²¹ V/m² where it is small.", "Where the asymmetry is near 1, Vzz's sign and axis say little.", "The remaining notes are on the crystal's structure and ground state.", "The crystal's relaxation began in space group I-4m2 with 4 atoms in the primitive cell, and didn't keep that symmetry."]}, "run_times": {"this_property": ["r²SCAN single point with electric field gradients, 2 runs (8 atoms, spin-polarised): 29 s (1,848 k-points) and 48 s (3,724 k-points) on 16 vCPUs (AMD EPYC).", "r²SCAN single point (8 atoms, 864 k-points, spin-polarised): 41 s on 16 vCPUs (Intel Xeon).", "Together these used 31 vCPU-minutes."]}}